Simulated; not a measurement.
{"formula": "Co2TaAl", "space_group": "P4/mmm", "property": "Bader charges", "method": {"name": "r²SCAN, with Bader's analysis of the density", "program": "our DFT code", "known_error": "In our tests on over 100 crystals, our DFT code's and VASP's mean charges of an element differed by 0.01 e in the median, and by about 0.3 e at most, in perchlorates, where our DFT code's match a calculation with all the electrons."}, "notes": ["A Bader charge is not an oxidation state: in a salt it's usually smaller, and in an alloy it also counts how the atoms share the space.", "Our own script averages the atoms' charges, and gives any maximum of the density on a bond between two like atoms of a non-metal or metalloid to those atoms.", "Electrons between the atoms, as in an electride, count as an atom's unless the density has a maximum there.", "The values leave out spin–orbit coupling.", "The remaining notes are on the crystal's structure and ground state.", "r²SCAN puts the magnetic metals Cr, Fe and Co too low in energy beside many of their compounds, so one that has been made can seem unstable, most of all where that element is among its competing phases.", "r²SCAN can give a metal moments that are too large, or that the real one lacks, and can choose the wrong order."], "values": {"mean_charges_e": {"Co": -1.29, "Ta": 1.03, "Al": 1.56}, "mean_basin_volumes_Å3": {"Co": 15.9, "Ta": 13.6, "Al": 7.4}}, "structure": {"cell": {"a": 2.989, "c": 5.908}, "sites": [["Co", "2g", 0, 0, 0.254], ["Ta", "1c", 0.5, 0.5, 0], ["Al", "1d", 0.5, 0.5, 0.5]], "relaxed_in": "r²SCAN", "starting_structure": "a calculated one from the Open Quantum Materials Database"}, "ground_state": {"method": "r²SCAN", "program": "our DFT code", "energy_above_hull_meV_per_atom": 133, "magnetic_order": "ferromagnetic"}, "notes_on_the_results": {"notes": ["The remaining notes are on the crystal's structure and ground state.", "The crystal lies 133 meV per atom above another structure of this formula, one from the Materials Project in space group Fm-3m."]}, "run_times": {"this_property": ["Our DFT code, r²SCAN single point with Bader charges (4 atoms, 4,096 k-points, spin-polarised): 90 s on 4 vCPUs (Intel Xeon)."]}}